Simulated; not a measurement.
{"formula": "ScHf4Zr3N8", "space_group": "R-3m", "property": "plasma frequency and Fermi velocity", "method": {"name": "r²SCAN", "program": "The DFT code and BoltzTraP2 26.3.1", "known_error": "In our tests on 28 metals, its plasma frequencies missed the measured ones by 13% in the median and were mostly too high, most of all in the magnets Fe and FeSn, at 1.7 and 2.6 times the measured."}, "notes": ["BoltzTraP2 interpolated the bands from 6644 irreducible k-points. The sums over the Fermi surface are at 300 K, without spin–orbit coupling. The plasma frequency is Drude's, unscreened. All electrons are taken to have one mean free path λ, which isn't calculated. Correlations that make electrons heavier are left out."], "values": {"plasma_frequency_eV": 6.83, "rms_fermi_velocity_1e5_m_per_s": 8.36, "resistivity_times_mean_free_path_1e-16_ohm_m2": 9.33, "lowest_plasma_frequency_eV": 6.82, "highest_plasma_frequency_eV": 6.83, "resistivity_times_mean_free_path_along_best_axis_1e-16_ohm_m2": 9.27, "resistivity_times_mean_free_path_along_worst_axis_1e-16_ohm_m2": 9.36}, "structure": {"cell": {"a": 6.425, "c": 15.762}, "sites": [["Sc", "3a", 0, 0, 0], ["Hf", "3b", 0, 0, 0.5], ["Hf", "9d", 0.5, 0, 0.5], ["Zr", "9e", 0.5, 0, 0], ["N", "6c", 0, 0, 0.2464], ["N", "18h", 0.1649, 0.8351, 0.0859]], "relaxed_in": "r²SCAN", "starting_structure": "a calculated one from the Alexandria database"}, "ground_state": {"method": "r²SCAN", "program": "dft", "energy_above_hull_meV_per_atom": 37, "magnetic_order": "none"}, "notes_on_the_results": {"notes": ["The plasma frequency is 6.83 eV in the ab plane and 6.82 along c, with a root mean square of 6.83. On their own k-mesh, these sums have 0.30 states per eV and atom at the Fermi level.", "The resistivity times λ is 9.36 × 10⁻¹⁶ Ω m² in the ab plane and 9.27 along c, with a harmonic mean of 9.33."]}, "run_times": {"this_property": ["r²SCAN single point with band energies, 16 runs (16 atoms, 6×6×6 k-mesh): from 8 s (bands at 49 k-points) to 45 s (bands at 1,328 k-points) on 16 vCPUs, summing to 7.5 min.", "BoltzTraP2, band interpolation and Boltzmann transport, 5 runs (16 atoms): from 8 s (6 bands, 49 irreducible k-points) to 36 s (6 bands, 2,255 irreducible k-points) on 4 vCPUs (AMD EPYC), summing to 78 s.", "BoltzTraP2, band interpolation and Boltzmann transport (16 atoms, 7 bands, 6,644 irreducible k-points): 2.5 min on 32 vCPUs (Intel Xeon).", "Together these used 3.4 vCPU-hours."]}}